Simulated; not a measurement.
{"formula": "BaLaSn3", "space_group": "Cmcm", "property": "Mössbauer parameters", "of": {"nucleus": "119Sn"}, "method": {"name": "r²SCAN", "program": "dft", "known_error": "In our tests its isomer shifts missed 27 measured ones by 0.12 mm/s on average, and its splittings were typically a quarter off, and too large for tin(II)."}, "notes": ["The parameters are for atoms at rest. Velocities are for the γ ray of 23.87 keV. The splitting has the sign of eQVzz, for the excited level's tabulated quadrupole moment Q of −132 mb (Stone, IAEA, INDC(NDS)-0833, 2021). A site's number counts its element's sites in the structure's order.", "The isomer shift is against CaSnO₃ or SnO₂, from the density at the nucleus by a straight line that is fitted to the measured shifts of 27 sites. How well it ranks similar crystals hasn't been tested.", "Spin–orbit coupling is left out, which can move the gradients at and beside Sn. In our tests it moved some heavy elements' by next to nothing, and Bi's in Bi₂Se₃ by over half.", "Where the asymmetry is near 1, the signs and Vzz's axis say little."], "values": {"sites": {"Sn1": {"isomer_shift_mm_per_s": 2.19, "quadrupole_splitting_mm_per_s": 2.1, "Vzz_1e21_V_per_m2": -25.3, "asymmetry": 0.08, "Vzz_axis": "along a"}, "Sn2": {"isomer_shift_mm_per_s": 2.28, "quadrupole_splitting_mm_per_s": 1.22, "Vzz_1e21_V_per_m2": -13.3, "asymmetry": 0.82, "Vzz_axis": "along a"}, "Sn3": {"isomer_shift_mm_per_s": 2.02, "quadrupole_splitting_mm_per_s": 1.41, "Vzz_1e21_V_per_m2": -16.5, "asymmetry": 0.43, "Vzz_axis": "along a"}}, "mean_isomer_shift_mm_per_s": 2.16}, "structure": {"cell": {"a": 4.985, "b": 30.456, "c": 4.584}, "sites": [["Ba", "4c", 0, 0.0757, 0.25], ["La", "4c", 0, 0.7983, 0.25], ["Sn", "4c", 0, 0.3719, 0.25], ["Sn", "4c", 0, 0.4727, 0.25], ["Sn", "4c", 0, 0.6905, 0.25]], "relaxed_in": "r²SCAN", "starting_structure": "a calculated one from the Alexandria database"}, "ground_state": {"method": "r²SCAN", "program": "dft", "energy_above_hull_meV_per_atom": 57, "magnetic_order": "none"}, "notes_on_the_results": {"notes": ["By Löwdin's projections, Sn1's valence shell holds 1.43 s and 2.79 p electrons, of which the p orbital along the axis of Vzz holds 1.16 electrons, and the two across it 0.81 each on average; Sn2's valence shell holds 1.42 s and 2.75 p electrons, of which the p orbital along the axis of Vzz holds 1.09 electrons, and the two across it 0.83 each on average; Sn3's valence shell holds 1.41 s and 2.94 p electrons, of which the p orbital along the axis of Vzz holds 1.15 electrons, and the two across it 0.90 each on average. These counts move charge from anions to cations, so they compare only between sites with like neighbours, and to about 0.03 electron. In our tests such counts followed large changes of a gradient, but not always those of about 10%. In a few test crystals an s electron was worth about +3.6 mm/s of shift, and a p electron −0.4."]}, "run_times": {"this_property": ["r²SCAN single point with electric field gradients, 2 runs (10 atoms): 19 s (630 k-points) and 38 s (1,152 k-points) on 16 vCPUs (AMD EPYC).", "r²SCAN single point (10 atoms, 240 k-points): 58 s on 4 vCPUs (AMD EPYC).", "Together these used 19 vCPU-minutes."]}}